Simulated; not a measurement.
{"formula": "Ca2Ge", "space_group": "Fm-3m", "property": "spin–orbit splittings at the band edges", "method": {"name": "r²SCAN with spin–orbit coupling", "program": "dft", "known_error": "In our tests on 11 semiconductors with no atom heavier than tellurium, r²SCAN's split-off energies were typically 5% under the measured ones (in Carrier and Wei, arXiv:cond-mat/0403409), while its gaps are usually too narrow, and its spin splittings have had only one test against measurement (Sakano et al., arXiv:1205.3005)."}, "notes": ["The bands, and so the gap, were made self-consistent with spin–orbit coupling, with no atom moved.", "The crystal has an inversion, which with time reversal keeps every level twofold, so no band's spins are split."], "values": {"r²SCAN_gap_without_the_coupling_eV": 0.82, "r²SCAN_gap_with_the_coupling_eV": 0.8, "valence_top_at": "X", "conduction_bottom_at": "X", "valence_spin_splitting_meV": 0, "valence_spin_splitting_coefficient_α_eV_Å": 0, "conduction_spin_splitting_meV": 0, "conduction_spin_splitting_coefficient_α_eV_Å": 0}, "structure": {"cell": {"a": 7.172}, "sites": [["Ca", "8c", 0.25, 0.25, 0.25], ["Ge", "4a", 0, 0, 0]], "relaxed_in": "r²SCAN", "starting_structure": "a calculated one from the Materials Project"}, "ground_state": {"method": "r²SCAN", "program": "dft", "energy_above_hull_meV_per_atom": 0, "magnetic_order": "none"}, "notes_on_the_results": {"notes": ["Without the coupling, neither edge is a threefold level that lies clear of the other bands, so no split-off energy is given.", "The remaining notes are on the crystal's structure and ground state.", "At its size, the gap in r²SCAN is typically 20 to 40% too narrow, by our tests, and can be under half the real one."]}, "run_times": {"this_property": ["r²SCAN+SOC single point with band energies (3 atoms, 6×6×6 k-mesh, with a search for the band edges over many further k-points): 9 s on 4 vCPUs (AMD EPYC)."]}}